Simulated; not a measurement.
{"formula": "TiTa4Ir5", "space_group": "P4/mmm", "property": "electric field gradients and quadrupole couplings", "method": {"name": "r²SCAN", "program": "dft", "known_error": "In our tests on 74 crystals, 83 quadrupole couplings of various elements lay typically 10% from the measured ones, and within 25% four times in five, though small ones can be far off."}, "notes": ["Spin–orbit coupling is left out, which can move the gradients at and beside Ta and Ir. In our tests it moved some heavy elements' by next to nothing, and Bi's in Bi₂Se₃ by over half."], "caution": "Some of these results are doubtful; see the notes after them.", "structure": {"cell": {"a": 2.882, "c": 18.809}, "sites": [["Ti", "1a", 0, 0, 0], ["Ta", "2g", 0, 0, 0.1945], ["Ta", "2g", 0, 0, 0.3981], ["Ir", "1d", 0.5, 0.5, 0.5], ["Ir", "2h", 0.5, 0.5, 0.0901], ["Ir", "2h", 0.5, 0.5, 0.2967]], "relaxed_in": "r²SCAN", "starting_structure": "a calculated one from the Alexandria database"}, "values": {"sites": null}, "ground_state": {"method": "r²SCAN", "program": "dft", "energy_above_hull_meV_per_atom": 10, "magnetic_order": "none"}, "notes_on_the_results": {"notes": ["The gradients are for atoms at rest. Vzz is the tensor's principal value of largest size, in 10²¹ V/m², and η its asymmetry. C_Q is the size of eQVzz/h, for ¹⁹¹Ir, which has spin 3/2 and Q = +816 mb (Stone, IAEA, INDC(NDS)-0833, 2021). A site's number counts its element's sites in the structure's order. None is given as a value, since a gradient at Ir didn't settle.", "At Ir1, Vzz = +3.25 along c and η = 0, so ¹⁹¹Ir has C_Q = 64.2 MHz and its NQR line at 32.1 MHz. A coarser mesh of k-points changes it by 13%.", "At Ir2, Vzz = +7.30 along c and η = 0, so ¹⁹¹Ir has C_Q = 144 MHz and its NQR line at 72.0 MHz.", "The gradient at Ir3 didn't settle, since its Vzz of about −1.09 changes by 0.54 on a coarser mesh of k-points.", "By Löwdin's projections, Ir1's d orbitals hold 7.92 electrons, and dxy + dx²−y² − (dxz + dyz)/2 − dz² is −0.01, with z along the axis of Vzz; Ir2's d orbitals hold 7.95 electrons, and dxy + dx²−y² − (dxz + dyz)/2 − dz² is −0.04, with z along the axis of Vzz. These counts move charge from anions to cations, so they compare only between sites with like neighbours, and to about 0.03 electron. A positive imbalance makes Vzz more positive, but uneven p orbitals, which aren't counted, often outweigh it.", "Vzz at other sites: Ti +0.65, Ta1 +1.71, Ta2 +3.65.", "At another element's site that isn't called unsure, a coarser mesh of k-points may change the gradient by up to a quarter, or by 0.04 × 10²¹ V/m² where it is small."]}, "run_times": {"this_property": ["r²SCAN single point with electric field gradients, 2 runs (10 atoms, 800 eV cutoff): 92 s (1,296 k-points) and 1.8 min (2,352 k-points) on 16 vCPUs.", "r²SCAN single point (10 atoms, 576 k-points): 29 s on 4 vCPUs (AMD EPYC).", "Together these used 56 vCPU-minutes."]}}